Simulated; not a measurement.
{"material": "amorphous SiO₂/largely crystalline HfO₂ with an oxide layer of 50% Al and 50% Ca, at 3.6×10¹⁴ cations/cm²", "family": "thinner and thicker dipole layers between amorphous silica and largely crystalline hafnia", "design": {"dopant": "Al", "codopant": "Ca", "share": 50, "cations": 4}, "added_cations_1e14_per_cm2": {"Al": 1.81, "Ca": 1.81}, "method": "Learned potentials made this structure. NEP89 quenched the two films, and PET-MAD relaxed them, and then, with every mass set to 25 u, melted the middle of the stack at 5000 K, held it at 3200 K for 4.5 ps, cooled it to 1400 K in 9 ps and then to 100 K, and relaxed it. r²SCAN at 500 eV (PAW, Γ point, dipole correction) then relaxed it for up to 12 steps, towards 0.12 eV/Å. Atoms tagged 0 stayed where the potentials put them, and those tagged 2 moved as one body. The undoped stacks' and crystalline oxides' values were calculated beforehand in the DFT code, with the same PAW files. A threshold shift is the vacuum step of a blank, which is the same stack with a layer of HfO₂, less this stack's. The blank's layer has as many cations as this one. What HSE06 adds to the blank is taken from a blank with eight. No cell was tested for whether bonds still join the silica to the hafnia.", "check_against_measurements": "At this dose the method failed its check. With La, Al and Y, mean shifts from the blank were 0.165 V off, where predicting no shift gives 0.166, though the three came out in the measured order. From the stack with no layer, which wasn't the check's zero, they were 0.05 V off. The measured values were interpolated or scaled from other doses, and the other elements and quantities are unchecked at this one. Measured with Al alone, in other stacks: +40 mV for each 10¹⁴/cm² (Suarez-Segovia et al., IEEE Electron Device Letters), and +0.12 V for 0.56 nm of its oxide (Zheng et al., IEEE Transactions on Electron Devices, 2022). No measured shift was compared for Ca.", "limits": "There is no silicon channel, gate metal or fixed charge, and the layer was put at the interface by hand. The potentials have no explicit long-range electrostatics. PET-MAD's energies favour large dipoles more than r²SCAN's do, so it probably exaggerates differences between layers. The slab's free faces can set its gap. The melt's height is fixed by an assumed volume for each oxide, which the added thickness mostly repeats.", "note": "This is one small glass. Its step scatters from glass to glass by 0.6 to 1.2 V, depending on the layer, so only the mean of many is a prediction. A state's shares are as the DFT code divides it among the atoms, and another division would give other shares.", "zero_of_the_shifts": "The blank only adds HfO₂ to HfO₂, which should shift nothing, yet its vacuum step lies 0.21 ± 0.05 V from that of the stack with no layer, for an unknown cause. So the zero of these shifts is unsure by about that much, and those from the blank were mostly more negative than the measured ones.", "threshold_shift_of_all_cells_V": {"mean": -0.305, "standard_error": 0.076, "cells": 128, "mean_from_the_stack_with_no_layer": -0.091}, "r2SCAN": {"vacuum_step_hafnia_less_silica_eV": 0.067, "slab_gap_eV": 4.002, "highest_filled_state_shares": {"O": 0.96, "Si": 0.0, "Hf": 0.04, "Al": 0.0, "Ca": 0.0}, "lowest_empty_state_shares": {"O": 0.66, "Si": 0.22, "Hf": 0.08, "Al": 0.01, "Ca": 0.02}, "threshold_shift_V": -1.514, "largest_force_left_eV_per_angstrom": 0.088, "dopants": {"Al": {"effective_coordination_number": 3.87, "oxygen_bond_angstrom": 1.77, "share_of_its_oxygens_on_Si": 0.29, "share_of_its_oxygens_on_Hf": 0.71}, "Ca": {"effective_coordination_number": 4.76, "oxygen_bond_angstrom": 2.4, "share_of_its_oxygens_on_Si": 0.09, "share_of_its_oxygens_on_Hf": 1.0}}, "Si_O_Si_bridges": 46, "oxygens_on_one_Si": 4, "O_O_bonds": 0}, "structure_from_the_learned_potentials": {"cell_angstrom": [10.5, 10.5, 28.0], "elements": "O Si O O O O Si O O O Si O O Si O O Si Si Si O O Si O O O Si Si O Si O O O Si O O Si Si O O Si O Si O Si O O O O Si Si O O Si O O Si O O Si O O O O O O O Si O O O Si O O O Hf O O O O O Hf O O Hf O O Hf O O O Hf O O O Hf O O O Hf O Hf O O O O O O O O O O O Hf O O Hf Hf Hf O O Hf O O Hf Hf Hf Hf Hf Hf Hf O O O Hf Hf Hf O O O O O O Hf O O Al O O Al O Ca O Ca", "tags": "010010001011001101110100101100110100100110001000000100100001011101101111112212221112112212212112212111222112122222112122222121222111111121111212111111111", "positions_angstrom": [[7.891, 5.193, 6.572], [9.262, 1.806, 10.628], [6.822, 0.282, 8.302], [1.609, 0.13, 8.253], [1.738, 2.058, 10.483], [0.536, 1.276, 6.131], [8.693, 3.921, 7.237], [8.406, 7.182, 8.274], [3.557, 8.844, 12.129], [0.491, 7.145, 8.166], [8.763, 4.648, 10.359], [7.758, 1.854, 10.1], [2.058, 3.404, 5.623], [9.74, 7.282, 9.212], [9.561, 6.099, 10.377], [7.327, 9.21, 10.087], [4.563, 2.6, 8.511], [2.384, 7.821, 11.718], [3.371, 5.05, 12.915], [7.217, 4.75, 10.916], [5.439, 8.671, 8.006], [8.723, 9.446, 10.824], [3.94, 5.146, 5.484], [1.858, 6.798, 5.893], [2.405, 4.765, 9.769], [4.308, 0.776, 6.182], [5.857, 5.617, 11.217], [9.306, 9.35, 14.549], [6.03, 9.64, 9.156], [7.02, 7.79, 6.1], [6.091, 9.266, 12.724], [4.484, 0.793, 12.696], [7.302, 1.797, 8.568], [9.851, 8.736, 9.914], [4.41, 7.724, 5.738], [0.564, 7.515, 6.57], [7.021, 7.953, 12.711], [9.622, 7.086, 5.942], [4.414, 2.258, 5.434], [2.714, 3.374, 10.587], [9.23, 0.373, 11.469], [1.221, 1.483, 9.055], [6.127, 2.892, 8.609], [3.434, 6.524, 6.22], [2.595, 6.378, 12.443], [3.928, 3.719, 7.557], [5.436, 10.142, 5.825], [4.317, 1.161, 7.774], [8.194, 6.815, 6.693], [3.628, 3.622, 5.968], [8.135, 2.38, 7.284], [0.958, 8.415, 12.188], [0.884, 2.815, 6.552], [3.536, 6.479, 7.83], [10.127, 1.394, 9.326], [1.424, 10.497, 6.631], [8.848, 4.271, 8.797], [2.868, 0.084, 5.894], [5.616, 8.594, 6.389], [9.5, 3.361, 11.149], [0.703, 9.109, 6.312], [6.429, 7.082, 11.501], [5.015, 5.195, 12.602], [4.976, 10.047, 10.314], [10.112, 3.799, 6.463], [4.077, 2.731, 10.021], [3.302, 6.103, 9.397], [1.507, 2.741, 8.068], [4.792, 5.729, 10.014], [8.574, 8.476, 12.181], [4.763, 9.91, 11.956], [2.618, 7.394, 10.138], [2.85, 3.736, 12.141], [8.496, 8.231, 17.783], [10.205, 0.603, 21.037], [8.457, 9.987, 20.75], [2.889, 1.964, 15.322], [6.705, 9.665, 22.562], [8.456, 7.264, 20.558], [8.453, 2.014, 20.55], [1.222, 6.383, 15.199], [2.383, 9.356, 17.334], [6.725, 5.825, 18.913], [4.954, 8.518, 22.139], [10.224, 5.7, 18.906], [6.781, 0.667, 18.886], [1.454, 8.519, 22.143], [1.454, 4.741, 20.752], [7.046, 9.006, 15.795], [4.954, 9.988, 20.747], [8.454, 3.265, 22.136], [7.27, 3.21, 18.273], [8.455, 4.739, 20.75], [2.323, 2.761, 17.685], [8.426, 4.936, 18.219], [3.206, 1.972, 22.506], [3.209, 7.224, 22.515], [2.468, 7.783, 14.927], [6.704, 5.852, 21.041], [3.672, 0.897, 18.908], [3.375, 3.747, 16.058], [4.738, 4.139, 17.674], [4.952, 4.74, 20.751], [6.701, 7.224, 22.51], [6.704, 1.973, 22.504], [1.641, 4.988, 16.642], [2.991, 5.705, 18.936], [4.951, 7.265, 20.555], [4.543, 6.397, 16.308], [4.952, 2.014, 20.55], [10.201, 1.971, 22.509], [1.454, 9.989, 20.75], [3.204, 0.603, 21.035], [1.451, 7.267, 20.56], [0.119, 7.368, 16.54], [6.945, 9.385, 17.737], [8.456, 8.517, 22.141], [3.779, 8.43, 16.242], [3.203, 9.665, 22.563], [1.451, 2.016, 20.553], [4.953, 3.265, 22.136], [10.206, 9.664, 22.566], [10.202, 7.222, 22.518], [3.001, 0.803, 17.085], [10.204, 5.855, 21.044], [1.281, 4.292, 18.481], [1.453, 3.267, 22.138], [6.706, 0.602, 21.035], [3.203, 5.855, 21.043], [8.752, 1.653, 18.351], [10.076, 6.834, 14.11], [8.101, 5.674, 16.384], [4.961, 1.564, 16.799], [4.841, 6.183, 18.283], [8.726, 7.553, 15.801], [5.366, 2.372, 18.51], [6.704, 4.413, 22.564], [6.896, 1.042, 14.405], [7.292, 7.101, 14.032], [10.15, 0.413, 18.938], [4.203, 10.156, 15.504], [10.204, 4.412, 22.566], [4.976, 1.408, 14.561], [3.202, 4.413, 22.566], [5.234, 8.302, 17.868], [7.964, 10.425, 15.141], [8.298, 0.527, 16.772], [2.82, 4.949, 14.429], [10.087, 8.374, 13.259], [5.016, 3.434, 14.829], [0.374, 8.563, 18.501], [9.899, 3.34, 18.07], [6.19, 5.32, 14.999]]}, "structure_after_r2SCAN": {"cell_angstrom": [10.5, 10.5, 28.0], "elements": "O Si O O O O Si O O O Si O O Si O O Si Si Si O O Si O O O Si Si O Si O O O Si O O Si Si O O Si O Si O Si O O O O Si Si O O Si O O Si O O Si O O O O O O O Si O O O Si O O O Hf O O O O O Hf O O Hf O O Hf O O O Hf O O O Hf O O O Hf O Hf O O O O O O O O O O O Hf O O Hf Hf Hf O O Hf O O Hf Hf Hf Hf Hf Hf Hf O O O Hf Hf Hf O O O O O O Hf O O Al O O Al O Ca O Ca", "tags": "010010001011001101110100101100110100100110001000000100100001011101101111112212221112112212212112212111222112122222112122222121222111111121111212111111111", "positions_angstrom": [[7.891, 5.193, 6.572], [9.272, 1.789, 10.624], [6.822, 0.282, 8.302], [1.609, 0.13, 8.253], [1.743, 2.071, 10.474], [0.536, 1.276, 6.131], [8.693, 3.921, 7.237], [8.406, 7.182, 8.274], [3.715, 8.828, 12.195], [0.491, 7.145, 8.166], [8.83, 4.629, 10.357], [7.772, 1.864, 10.091], [2.058, 3.404, 5.623], [9.74, 7.282, 9.212], [9.614, 6.087, 10.363], [7.36, 9.2, 10.079], [4.563, 2.6, 8.511], [2.567, 7.795, 11.749], [3.53, 4.997, 12.914], [7.298, 4.698, 10.9], [5.439, 8.671, 8.006], [8.751, 9.425, 10.838], [3.94, 5.146, 5.484], [1.858, 6.798, 5.893], [2.498, 4.77, 9.788], [4.308, 0.776, 6.182], [5.964, 5.588, 11.19], [9.707, 9.324, 14.522], [6.03, 9.64, 9.156], [7.02, 7.79, 6.1], [6.253, 9.189, 12.757], [4.766, 0.771, 12.774], [7.302, 1.797, 8.568], [9.871, 8.737, 9.896], [4.41, 7.724, 5.738], [0.564, 7.515, 6.57], [7.197, 7.882, 12.771], [9.622, 7.086, 5.942], [4.414, 2.258, 5.434], [2.746, 3.364, 10.607], [9.247, 0.366, 11.458], [1.221, 1.483, 9.055], [6.127, 2.892, 8.609], [3.434, 6.524, 6.22], [2.751, 6.356, 12.505], [3.928, 3.719, 7.557], [5.436, 10.142, 5.825], [4.317, 1.161, 7.774], [8.194, 6.815, 6.693], [3.628, 3.622, 5.968], [8.135, 2.38, 7.284], [1.122, 8.387, 12.122], [0.884, 2.815, 6.552], [3.536, 6.479, 7.83], [10.128, 1.39, 9.309], [1.424, 10.497, 6.631], [8.848, 4.271, 8.797], [2.868, 0.084, 5.894], [5.616, 8.594, 6.389], [9.559, 3.337, 11.134], [0.703, 9.109, 6.312], [6.571, 7.019, 11.561], [5.123, 5.081, 12.505], [5.033, 10.037, 10.358], [10.112, 3.799, 6.463], [4.088, 2.696, 10.022], [3.415, 6.09, 9.405], [1.507, 2.741, 8.068], [4.934, 5.734, 9.947], [8.719, 8.435, 12.19], [4.934, 9.879, 12.023], [2.799, 7.386, 10.172], [2.878, 3.724, 12.156], [8.97, 8.247, 17.843], [10.863, 0.574, 21.09], [9.116, 9.958, 20.803], [3.427, 1.946, 15.418], [7.364, 9.636, 22.615], [9.114, 7.234, 20.611], [9.111, 1.984, 20.604], [1.656, 6.377, 15.263], [2.945, 9.321, 17.414], [7.353, 5.785, 18.966], [5.612, 8.488, 22.192], [10.848, 5.69, 18.958], [7.403, 0.658, 18.937], [2.112, 8.49, 22.196], [2.112, 4.712, 20.806], [7.537, 9.013, 15.838], [5.612, 9.959, 20.8], [9.112, 3.235, 22.19], [7.894, 3.179, 18.319], [9.113, 4.709, 20.804], [2.964, 2.788, 17.765], [9.047, 4.896, 18.293], [3.864, 1.943, 22.559], [3.867, 7.194, 22.568], [2.967, 7.707, 15.013], [7.363, 5.823, 21.094], [4.309, 0.874, 18.951], [3.898, 3.764, 16.113], [5.393, 4.105, 17.658], [5.61, 4.711, 20.804], [7.359, 7.195, 22.563], [7.362, 1.943, 22.557], [2.181, 5.033, 16.733], [3.64, 5.654, 18.986], [5.609, 7.236, 20.608], [5.089, 6.332, 16.343], [5.61, 1.985, 20.604], [10.859, 1.942, 22.562], [2.112, 9.96, 20.803], [3.862, 0.574, 21.088], [2.109, 7.238, 20.613], [0.601, 7.421, 16.585], [7.435, 9.406, 17.768], [9.114, 8.488, 22.194], [4.3, 8.373, 16.305], [3.861, 9.636, 22.616], [2.109, 1.987, 20.606], [5.611, 3.235, 22.189], [10.864, 9.634, 22.619], [10.86, 7.192, 22.572], [3.58, 0.773, 17.159], [10.862, 5.825, 21.097], [1.892, 4.292, 18.567], [2.111, 3.238, 22.192], [7.364, 0.572, 21.088], [3.861, 5.826, 21.096], [9.375, 1.619, 18.386], [10.46, 6.801, 14.17], [8.677, 5.662, 16.46], [5.563, 1.498, 16.83], [5.469, 6.133, 18.324], [9.199, 7.566, 15.886], [5.984, 2.328, 18.54], [7.362, 4.384, 22.617], [7.354, 0.997, 14.377], [7.573, 7.053, 14.073], [10.77, 0.377, 18.968], [4.727, 10.097, 15.564], [10.862, 4.383, 22.62], [5.439, 1.378, 14.604], [3.86, 4.384, 22.619], [5.782, 8.246, 17.904], [8.438, 10.432, 15.166], [8.847, 0.547, 16.772], [3.158, 4.865, 14.463], [10.307, 8.286, 13.233], [5.499, 3.409, 14.847], [0.933, 8.545, 18.59], [10.524, 3.309, 18.129], [6.744, 5.215, 15.157]]}, "run_times": ["melt and quench of 2 cells with the learned potential PET-MAD, 64 runs (153 atoms): 3,004 to 7,152 s each on 4 vCPUs (AMD EPYC).", "r²SCAN relaxation, 128 runs (153 atoms): 80 to 699 s each on 16 vCPUs (AMD EPYC, Intel Xeon).", "HSE06 single point, 4 runs (153 atoms): 375 to 753 s each on 16 vCPUs (AMD EPYC, Intel Xeon)."]}